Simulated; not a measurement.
{"series": "Impurities in place of the oxide's cation in the middle of the oxide, in a stack of monoclinic HfO₂(010) between TiN(001) electrodes with 7.5 more O per nm², by the element", "what_changes": "the element", "about": "These values are gathered from the members' own records, and the series may have further members that aren't given here. A pair of members is compared in the methods that have both. The methods disagree on it if two put it in opposite orders, each by more than any stated margin, and it's otherwise too close to tell if one is within that margin. Signs are counted likewise. A percentage is null where the mean size is within the margin. Agreement between methods doesn't show that they're right.", "quantities": [{"quantity": "the formation energy at the electrode's Fermi level, with atoms from their elements, in eV", "methods_and_checks": ["Plane-wave PAW DFT, with waves that fade out about a cutoff of 510 eV and end at 561, a shifted 2×2×1 k-mesh and 0.2 eV of Gaussian smearing, extrapolated to none. The meta-GGA r²SCAN relaxed all the atoms, and so did the screened hybrid HSE06 for a defect that was put over 3.5 Å into the oxide. The other values, with the meta-GGA LAK's and the GGA PBEsol's, are single points on r²SCAN's structures. Each functional's last run had a search for lower electronic states, and a free spin unless a note says otherwise. A hybrid gives the oxide the widest gap of these, and is the least suited to the metal. Against 10 measured barriers for electrons, in stacks with stoichiometric interfaces, HSE06 was 1.34 eV off on average (42% of their size), mostly too low. That failed our check, as it did no better between like cases than predicting no change. Against 8 measured barriers for electrons, in stacks with oxidised interfaces, HSE06 was 0.80 eV off on average (25% of their size), mostly too low. That failed our check, as it did no better between like cases than predicting no change. A defect's shift of the barrier had the measured sign in 9 of 9 cases in HSE06, as a median over sites, though 7 of those medians were under 0.1 eV. No formation energy or size of a shift was checked. The cell is neutral, so any charge on the defect comes from the electrodes, whose Fermi level sets it. Every value is for this cell's 9.4 × 10¹³ defects per cm², with no correction to a lone defect. Inside the oxide that density favours smaller charges, lowers a positive defect's levels and raises a negative one's. No value has vibrations or temperature. The site lies 10.7 Å from the electrode's outer plane at interface 2, in the monoclinic HfO₂, where Hf206 had seven O."], "members": [{"member": "Al", "note": "Its charge state is −1 in HSE06, LAK and r²SCAN. In HSE06 the spins of far atoms differ from the clean stack's, which adds noise to that energy.", "HSE06": 2.89, "LAK": 2.82, "r²SCAN": 2.94}, {"member": "La", "note": "Its charge state is −1 in HSE06, LAK and r²SCAN. In HSE06 the spins of far atoms differ from the clean stack's, which adds noise to that energy.", "HSE06": 1.72, "LAK": 2.3, "r²SCAN": 2.01}, {"member": "Ti", "note": "Its charge state is 0 in HSE06, LAK and r²SCAN.", "HSE06": 1.75, "LAK": 1.61, "r²SCAN": 1.78}], "agreement": {"margin": 0.05, "all methods": {"on_each_member's_sign": {"agree": 3, "disagree": 0}, "on_each_pair's_order": {"agree": 2, "disagree": 0, "too_close_to_tell": 1}}, "LAK against HSE06": {"on_each_member's_sign": {"agree": 3, "disagree": 0}, "on_each_pair's_order": {"agree": 2, "disagree": 0, "too_close_to_tell": 1}, "mean_difference": 0.123, "mean_absolute_difference_as_percent_of_the_mean_size": 12.4, "mean_absolute_difference_in_changes_between_members_as_percent_of_their_mean_size": 61.5}, "r²SCAN against HSE06": {"on_each_member's_sign": {"agree": 3, "disagree": 0}, "on_each_pair's_order": {"agree": 2, "disagree": 0, "too_close_to_tell": 1}, "mean_difference": 0.123, "mean_absolute_difference_as_percent_of_the_mean_size": 5.8, "mean_absolute_difference_in_changes_between_members_as_percent_of_their_mean_size": 22.2}}}]}